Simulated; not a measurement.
{"formula": "ZnBeTe2", "space_group": "Pmn2_1", "property": "point defect", "of": {"defect": "Al on Be's site"}, "method": {"name": "HSE06 supercell at one k-point, with the atoms held where r²SCAN+rVV10 left them after a search in PBEsol, and corrected for its size", "program": "VASP 6.6.1, with our DFT code for the band gap and the permittivities, and pydefect 0.10.1 for the correction"}, "notes": ["Charges from +1 to −1 were calculated, in a supercell of 48 atoms whose images lie 9.9 Å apart. There, at one mean-value k-point, away from Γ, VASP relaxed twelve defect structures with PBEsol, and then, with r²SCAN+rVV10, the best at each charge that the defect held. A relaxation stops, often at its first step in the second functional, once it is predicted to gain under 4 meV more in the first or 8 meV in the second, and that gain is counted. One that runs out of steps may have up to 50 meV left. The size correction (after Kumagai and Oba) uses a static permittivity of 9.0 to 9.3 by axis.", "Only the nearest neighbours are listed, so longer bonds may be left out.", "The remaining notes are on the crystal's structure and ground state.", "The gap in r²SCAN+rVV10 is typically 20 to 30% too narrow, by our tests.", "With spin–orbit coupling a gap in r²SCAN+rVV10 is usually too narrow, so it needn't be nearer the real one than the gap without."], "caution": "Some of these results are doubtful; see the notes after them.", "structure": {"cell": {"a": 4.121, "b": 7.19, "c": 6.796}, "sites": [["Zn", "2a", 0, 0.0901, 0], ["Be", "2a", 0, 0.4222, 0.4972], ["Te", "2a", 0, 0.1013, 0.3837], ["Te", "2a", 0, 0.4316, 0.8623]], "relaxed_in": "r²SCAN+rVV10", "starting_structure": "a calculated one from the Alexandria database"}, "values": {"host_band_gap_eV": 2.57, "stable_charges": [1, -1], "transition_levels": [{"charges": "+1/-1", "above_valence_band_eV": 1.93, "below_conduction_band_eV": 0.64}]}, "ground_state": {"method": "r²SCAN+rVV10", "program": "our DFT code", "energy_above_hull_meV_per_atom": 24, "magnetic_order": "none"}, "notes_on_the_results": {"notes": ["VASP then ran HSE06 on four of the defect's structures and on the perfect cell, with the atoms held. Those are the states that were stable in r²SCAN or might become so, and the hybrid hasn't tested any other charge. The valence-band top is the perfect cell's highest level, moved by r²SCAN's step from its k-point to the true top, and the gap of 2.6 eV is HSE06's by our DFT code. These values leave out spin–orbit coupling, which narrows the ground state's gap by 0.25 eV.", "As the Fermi level rises through the gap, the defect's charge goes from +1 to −1. (+1/−1) lies 1.93 eV above the valence-band top and 0.64 eV below the conduction-band bottom. It takes more than one electron at once (negative U), and there the charge 0 lies 0.19 eV higher.", "Counting from the valence-band top, the study from r²SCAN+rVV10's energies, in the same gap, has (+1/−1) at 1.94 eV.", "At a charge of +1, it has 4 Te at 2.60 to 2.64 Å, where Be had 4 Te at 2.43 to 2.49 Å. At a charge of −1, it has 3 Te at 2.69 to 2.82 Å and 2 Zn at 2.76 to 2.81 Å, where Be had 4 Te at 2.43 to 2.49 Å (of which 1 Te is now 4.13 Å away), and lies 1.8 Å off the site.", "HSE06 often makes so wide a gap too narrow, by a few tenths of an eV or, in the widest, by over 2 eV, so levels may lie further from one edge or both than is given, and one just inside the true gap may be missed."], "on_the_method": {"known_error": "Twenty donors' levels were 0.13 eV from measured ones on average, but the eight deeper than 0.1 eV were 0.3 off and the worst 1.2."}}, "run_times": {"this_property": ["Our DFT code, r²SCAN single point, 2 runs (8 atoms): 4 s (54 k-points) and 10 s (180 k-points) on 4 vCPUs (AMD EPYC).", "Our DFT code, r²SCAN single point with band energies, 4 runs (8 atoms, 54 k-points): from 6 s (bands at 7 k-points) to 14 s (bands at 78 k-points) on 4 vCPUs (AMD EPYC), summing to 34 s.", "Our DFT code, HSE06 single point with band energies (8 atoms, 54 k-points, bands at 3 k-points): 48 s on 16 vCPUs (AMD EPYC).", "Our DFT code, r²SCAN single point with band energies (8 atoms, 108 k-points, bands at 4 k-points): 16 s on 4 vCPUs (AMD EPYC).", "Our DFT code, r²SCAN DFPT Γ-point phonons, permittivity and Born charges with their ground state (8 atoms, 72 k-points, further k-points of its own for the field's response): 38 s on 16 vCPUs (AMD EPYC).", "pydefect, finite-size charge corrections, 16 runs: 2 to 3 s each on 4 vCPUs, summing to 35 s.", "Its runs, timed or not, include those on the perfect crystal, and the semilocal search for the defect's structures."]}}